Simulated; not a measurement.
{"formula": "ScInSe3", "space_group": "Cmc2_1", "property": "piezoelectric response", "method": {"name": "r²SCAN+rVV10, from the Berry phases and stresses of strained cells, the Born charges and the vibrations at Γ, at 0 K, with the response to a field in r²SCAN", "program": "dft", "known_error": "In our tests of r²SCAN on three crystals like wurtzite, d₃₃ was 2 to 20% from the measured one, and a soft crystal's coefficients, or those whose electrons' and atoms' parts largely cancel, can be much further off."}, "notes": ["The coefficients are the independent ones of one domain, in Voigt's notation, with x along a and y in the plane of a and b. e is for a held strain, and d for a free crystal. Both change sign in the inverted crystal."], "caution": "Some of these results are doubtful; see the notes after them.", "structure": {"cell": {"a": 3.884, "b": 19.191, "c": 6.852}, "sites": [["Sc", "4a", 0, 0.1662, 0], ["In", "4a", 0, 0.3608, 0.0144], ["Se", "4a", 0, 0.0838, 0.3145], ["Se", "4a", 0, 0.2454, 0.6566], ["Se", "4a", 0, 0.4135, 0.3617]], "relaxed_in": "r²SCAN+rVV10", "starting_structure": "a calculated one from the Alexandria database"}, "values": {"largest_longitudinal_e_C_per_m2": null, "largest_longitudinal_d_pC_per_N": null, "largest_shear_d_pC_per_N": null, "size_of_hydrostatic_d_pC_per_N": null, "largest_longitudinal_g_mV_m_per_N": null, "largest_thickness_coupling_k2_percent": null, "largest_shear_thickness_coupling_k2_percent": null, "largest_clamped_film_e31f_C_per_m2": null, "largest_harvesting_figure_GPa": null, "e_C_per_m2": null, "d_pC_per_N": null}, "ground_state": {"method": "r²SCAN+rVV10", "program": "dft", "energy_above_hull_meV_per_atom": 62, "magnetic_order": "none"}, "notes_on_the_results": {"notes": ["No reliable coefficients were found. With the atoms free, the lowest eigenvalue of the elastic constants, which counts a shear's constant twice, is −102.6 GPa, and still −26.2 GPa with the vibrations and strains stiffened by their likely error, so in this method the structure is mechanically unstable. The lowest eigenvalue belongs to the strain ε₆, with x along a and y in the plane of a and b. What the strained cells gave in r²SCAN+rVV10 follows. Those numbers are for a cell that is held in this shape, and don't count as results. Elastic constants, with the atoms free and no field: C₁₁ = 103, C₁₂ = 15.6, C₁₃ = 37.9, C₂₂ = 38.5, C₂₃ = 11.5, C₃₃ = 78.4, C₄₄ = −7.4, C₅₅ = 12.9 and C₆₆ = −51.3 GPa. Piezoelectric stress coefficients, with x along a and y in the plane of a and b: e₁₅ = −1.43, e₂₄ = −0.03, e₃₁ = −0.76, e₃₂ = 0.02 and e₃₃ = 0.88 C/m².", "The lowest vibration at Γ, at 10 cm⁻¹, is too near zero to tell whether the crystal would distort.", "The remaining notes are on the crystal's structure and ground state.", "At its size, the gap in r²SCAN+rVV10 is typically 20 to 40% too narrow, by our tests, and can be under half the real one."]}, "run_times": {"this_property": ["r²SCAN+rVV10 finite-difference Γ-point phonons with their ground state (10 atoms, 135 k-points): 1.9 min on 16 vCPUs (AMD EPYC).", "r²SCAN DFPT permittivity and Born charges with their ground state (10 atoms, 135 k-points, further k-points of its own for the field's response): 49 s on 16 vCPUs (Intel Xeon).", "r²SCAN+rVV10 single point with Berry-phase polarisation, 7 runs (10 atoms, 405 k-points): 20 to 29 s each on 16 vCPUs (AMD EPYC), summing to 2.7 min.", "Together these used 87 vCPU-minutes."]}}